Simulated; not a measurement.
{"formula": "Pd2Bi3", "space_group": "R-3c", "property": "plasma frequency and Fermi velocity", "method": {"name": "r²SCAN+rVV10", "program": "The DFT code and BoltzTraP2 26.3.1", "known_error": "In our tests on 28 metals, its plasma frequencies missed the measured ones by 13% in the median and were mostly too high, most of all in the magnets Fe and FeSn, at 1.7 and 2.6 times the measured."}, "notes": ["BoltzTraP2 interpolated the bands from 1652 irreducible k-points. The sums over the Fermi surface are at 300 K, without spin–orbit coupling. The plasma frequency is Drude's, unscreened. All electrons are taken to have one mean free path λ, which isn't calculated. Correlations that make electrons heavier are left out."], "structure": {"cell": {"a": 7.195, "c": 16.778}, "sites": [["Pd", "12c", 0, 0, 0.1641], ["Bi", "18e", 0.3394, 0, 0.25]], "relaxed_in": "r²SCAN+rVV10", "starting_structure": "a calculated one from the Alexandria database"}, "values": {"plasma_frequency_eV": 4.44, "rms_fermi_velocity_1e5_m_per_s": 6.23, "resistivity_times_mean_free_path_1e-16_ohm_m2": 16.5, "lowest_plasma_frequency_eV": 4.34, "highest_plasma_frequency_eV": 4.63, "resistivity_times_mean_free_path_along_best_axis_1e-16_ohm_m2": 15.7, "resistivity_times_mean_free_path_along_worst_axis_1e-16_ohm_m2": 17.0}, "ground_state": {"method": "r²SCAN+rVV10", "program": "dft", "energy_above_hull_meV_per_atom": 59, "magnetic_order": "none"}, "notes_on_the_results": {"notes": ["The plasma frequency is 4.34 eV in the ab plane and 4.63 along c, with a root mean square of 4.44. On their own k-mesh, these sums have 0.49 states per eV and atom at the Fermi level.", "The resistivity times λ is 17.0 × 10⁻¹⁶ Ω m² in the ab plane and 15.7 along c, with a harmonic mean of 16.5."]}, "run_times": {"this_property": ["r²SCAN+rVV10 single point with band energies, 10 runs (10 atoms, 6×6×6 k-mesh): from 8 s (bands at 111 k-points) to 55 s (bands at 320 k-points) on 16 vCPUs, summing to 4.1 min.", "BoltzTraP2, band interpolation and Boltzmann transport, 5 runs (10 atoms): from 4 s (4 bands, 44 irreducible k-points) to 16 s (5 bands, 1,652 irreducible k-points) on 4 vCPUs (Intel Xeon), summing to 41 s.", "Together these used 69 vCPU-minutes."]}}